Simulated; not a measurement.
{"material": "Ba on CdSe(0001)", "family": "semiconductors under one contact", "design": {"semiconductor": "CdSe", "face": "(0001)", "contact": "Ba"}, "name": "Ba on CdSe(0001)", "semiconductor": "CdSe", "semiconductor_face": "(0001)", "contact": "Ba", "contact_structure": "bcc", "contact_space_group": "Im-3m", "spin": "none, so any magnetic order is left out", "terminating_element": null, "segregated_element": null, "method": "Periodic cells of alternating semiconductor and contact, each with two interfaces and its own orientation of the contact, which takes the strain. The learned potential PET-MAD chose each cell's endings and arrangement. Our DFT code then relaxed all but the semiconductor's middle in r²SCAN (PAW, 480 eV). A barrier joins r²SCAN's Fermi level to the bulk's HSE06 band edges through the electrostatic potential in that middle, with spin–orbit coupling in the valence edge. It is the named face's, and the interface energy is the mean of that face's and the opposite one's. The interface energy is against the bulk semiconductor and the strained contact, whose strain energy is the learned potential's, at the chemical potentials given, which are in the middle of any range that is left free, and against the pure element for any added atoms. That with no reservoir has each cell at the potentials that favour it least, of those that the two crystals allow. A relaxation has settled once its forces are under 0.12 eV/Å and the next step promises under 0.03 eV, or once they are under 0.35 eV/Å and two steps have gained under 0.03 eV.", "check_against_measurements": {"summary": "The calculated electron barriers were compared with 84 published values, for cleanly laid metals and a few silicides on 16 semiconductors, and their difference between two semiconductors under one contact was 0.42 eV off (root mean square), or 0.38 eV without two partly finished cases. Diamond, SiC, GaN and ZnO were then set aside, as their barriers had been 0.6 to 1.2 eV off in separate checks of changing the contact, and on the other eleven it was 0.30 eV off, against 0.58 eV for predicting none, with barriers that were 0.16 eV too low on average, and nearly 0.4 eV on ZnS, ZnTe and CdTe. The difference between two contacts on one III–V crystal was worse than predicting none, and so was that between two nitrides or other such compounds on Si or Ge. On Ge, counting a later comparison, six of the seven contacts that were calculated under 0.35 eV measure 0.49 to 0.60. The ordered alloys, InAs, GaSb, AlSb, AlP, BP, BAs, BeTe, CdSe, the polar faces of CdS, compound contacts on any of these but Si and Ge, hole barriers, interface energies and the effect of changing the face are unchecked.", "properties": {"electron barrier": {"bar": "missed, with an error in a change of 0.42 eV, against a bar of 0.40 and 1.50 for predicting no change, once two partly finished cases are counted", "least_change_taken_as_resolved": "0.45 eV"}}, "failed": {"a barrier's change between two contacts on one III–V crystal": "an error in a change of 0.22 eV, against a bar of 0.40 and 0.17 for predicting no change", "a barrier's change between two nitrides or other such compounds on Si or Ge": "an error in a change of 0.36 eV, against a bar of 0.40 and 0.26 for predicting no change"}}, "notes": ["on this polar face the barrier is rough, as the potential's slope in the semiconductor's middle is followed in a straight line to the face", "every interface is clean and at 0 K; the search lets the outer 3 to 4 Å of each crystal mix, which for a reactive metal can take up most or all of the contact, as that may be only 11 Å thick", "the search is short and can miss the lowest arrangement, and the barriers have no image lowering or band bending", "the k-mesh is shifted to leave out the zone's centre, so states at a band's very edge aren't sampled; a negative barrier means that the Fermi level lies in the band, and its size is rough", "VASP supplied the band edges' small steps from the k-mesh to the true extrema, and the spin–orbit shift", "the search could add or remove outer atoms, so the element that meets the contact needn't be the one that usually ends this face"], "caution": "Some of these results are doubtful; see the notes after them.", "electron_barrier_eV": -0.44, "hole_barrier_eV": 1.86, "hse06_band_gap_eV": 1.41, "interface_energy_J_per_m2": -3.88, "interface_energy_with_no_reservoir_J_per_m2": -3.47, "values_are": "means over the cells", "cells_without_a_result": 0, "barrier_standard_error_eV": 0.42, "barrier_standard_error_is": "from these cells' scatter", "chemical_potentials_against_the_elements_eV": {"Cd": -0.76, "Se": -0.76, "Ba": 0.0}, "cells": [{"contact_face": "(100)", "contact_strains_percent": [5.1, 1.1], "area_angstrom2": 81.8, "formula": "Ba18Cd36Se42", "electron_barrier_eV": -0.87, "hole_barrier_eV": 2.28, "interface_energy_J_per_m2": -3.92, "rough_electron_barrier_at_the_opposite_face_eV": -0.5, "depth_of_the_deepest_atom_whose_bonding_differs_from_the_bulks_angstrom": 4.8, "k_mesh": [4, 4, 1], "largest_force_eV_per_angstrom": 0.038, "relaxation_settled": true, "thickest_mixed_layer_angstrom": 8.1, "contact_atoms": 18, "contact_atoms_over_3.6_angstrom_from_the_semiconductors": 0, "structure_from_the_learned_potential": {"lattice_angstrom": [[0.0, 7.528, 0.0], [-10.865, -3.764, 0.0], [-5.939, -3.062, 38.832]], "species": ["Se", "Se", "Se", "Se", "Ba", "Se", "Se", "Ba", "Ba", "Cd", "Cd", "Cd", "Cd", "Se", "Cd", "Ba", "Ba", "Ba", "Se", "Se", "Se", "Se", "Se", "Cd", "Cd", "Cd", "Cd", "Cd", "Se", "Se", "Se", "Se", "Se", "Cd", "Cd", "Cd", "Cd", "Cd", "Se", "Se", "Se", "Se", "Se", "Cd", "Cd", "Cd", "Cd", "Cd", "Se", "Se", "Se", "Se", "Se", "Cd", "Cd", "Cd", "Cd", "Cd", "Se", "Se", "Se", "Se", "Se", "Cd", "Cd", "Cd", "Cd", "Cd", "Se", "Se", "Se", "Se", "Se", "Cd", "Cd", "Cd", "Cd", "Ba", "Cd", "Se", "Se", "Ba", "Ba", "Ba", "Ba", "Ba", "Se", "Se", "Se", "Ba", "Ba", "Ba", "Cd", "Ba", "Ba", "Ba"], "cartesian_positions_angstrom": [[-3.495, 0.802, -19.603], [-0.613, 4.717, -19.433], [-7.907, 4.672, -19.002], [-7.281, 0.924, -16.419], [-4.045, 0.706, -16.345], [-0.698, 0.676, -16.262], [-4.053, 4.868, -16.306], [-0.794, 4.997, -16.021], [-7.424, 4.181, -15.834], [-8.471, -0.247, -14.161], [-0.566, 1.986, -13.8], [-3.313, 3.167, -13.27], [-4.909, 5.597, -13.236], [-8.839, 2.531, -13.353], [-2.753, 0.138, -12.944], [-6.21, 1.373, -11.709], [-0.262, 5.037, -11.572], [-8.637, -2.53, -11.425], [-8.685, 0.046, -9.484], [-10.873, 3.754, -9.404], [-6.506, 3.739, -9.389], [-4.332, 0.025, -9.462], [-2.2, 3.769, -9.411], [-10.961, -1.24, -8.364], [-6.411, -1.231, -8.372], [-8.696, 2.544, -8.343], [-2.24, 6.247, -8.373], [-4.285, 2.465, -8.364], [-10.865, -1.255, -5.757], [-6.519, -1.255, -5.757], [-8.692, 2.509, -5.757], [-2.173, 6.273, -5.757], [-4.346, 2.509, -5.757], [-8.692, 0.0, -4.877], [-4.346, 0.0, -4.877], [-6.519, 3.764, -4.877], [0.0, 0.0, -4.877], [-2.173, 3.764, -4.877], [-8.692, 0.0, -2.212], [-4.346, 0.0, -2.212], [-6.519, 3.764, -2.212], [0.0, 0.0, -2.212], [-2.173, 3.764, -2.212], [-10.865, -1.255, -1.332], [-6.519, -1.255, -1.332], [-8.692, 2.509, -1.332], [-2.173, 6.273, -1.332], [-4.346, 2.509, -1.332], [-10.865, -1.255, 1.332], [-6.519, -1.255, 1.332], [-8.692, 2.509, 1.332], [-2.173, 6.273, 1.332], [-4.346, 2.509, 1.332], [-8.692, 0.0, 2.212], [-4.346, 0.0, 2.212], [-6.519, 3.764, 2.212], [0.0, 0.0, 2.212], [-2.173, 3.764, 2.212], [-8.692, 0.0, 4.877], [-4.346, 0.0, 4.877], [-6.519, 3.764, 4.877], [0.0, 0.0, 4.877], [-2.173, 3.764, 4.877], [-10.865, -1.255, 5.757], [-6.519, -1.255, 5.757], [-8.692, 2.509, 5.757], [-2.173, 6.273, 5.757], [-4.346, 2.509, 5.757], [-10.758, -1.233, 8.423], [-6.608, -1.106, 8.454], [-8.618, 2.651, 8.47], [-2.18, 5.99, 8.457], [-4.464, 2.531, 8.423], [-10.962, -3.766, 8.081], [-4.258, -0.001, 8.065], [-10.334, 1.221, 10.149], [-4.897, 4.957, 10.082], [-2.175, 2.664, 10.651], [-2.185, 6.076, 11.701], [-10.96, -1.998, 12.956], [-4.246, 1.78, 12.989], [-6.531, 1.344, 10.775], [-8.682, 5.119, 10.757], [-2.137, 8.124, 14.805], [-5.094, 4.877, 13.441], [-10.191, 1.09, 13.568], [-7.75, 3.099, 13.262], [-7.466, 6.925, 13.332], [0.059, 6.206, 16.401], [-6.203, 1.243, 15.538], [-2.689, 4.724, 16.896], [-8.911, 4.951, 15.423], [-11.524, -1.758, 17.663], [-9.828, 1.704, 19.376], [-6.281, 5.11, 19.512], [-3.438, 8.598, 19.618]]}, "structure_relaxed_in_r2scan": {"lattice_angstrom": [[0.0, 7.528, 0.0], [-10.865, -3.764, 0.0], [-5.895, -3.136, 38.859]], "species": ["Se", "Se", "Se", "Se", "Ba", "Se", "Se", "Ba", "Ba", "Cd", "Cd", "Cd", "Cd", "Se", "Cd", "Ba", "Ba", "Ba", "Se", "Se", "Se", "Se", "Se", "Cd", "Cd", "Cd", "Cd", "Cd", "Se", "Se", "Se", "Se", "Se", "Cd", "Cd", "Cd", "Cd", "Cd", "Se", "Se", "Se", "Se", "Se", "Cd", "Cd", "Cd", "Cd", "Cd", "Se", "Se", "Se", "Se", "Se", "Cd", "Cd", "Cd", "Cd", "Cd", "Se", "Se", "Se", "Se", "Se", "Cd", "Cd", "Cd", "Cd", "Cd", "Se", "Se", "Se", "Se", "Se", "Cd", "Cd", "Cd", "Cd", "Ba", "Cd", "Se", "Se", "Ba", "Ba", "Ba", "Ba", "Ba", "Se", "Se", "Se", "Ba", "Ba", "Ba", "Cd", "Ba", "Ba", "Ba"], "cartesian_positions_angstrom": [[-3.508, 0.686, -19.54], [-0.631, 4.712, -19.514], [-7.872, 4.578, -19.101], [-7.301, 0.89, -16.41], [-4.027, 0.648, -16.308], [-0.611, 0.661, -16.316], [-4.034, 4.786, -16.282], [-0.76, 4.961, -16.123], [-7.47, 4.157, -15.902], [-8.4, -0.257, -14.135], [-0.506, 2.069, -13.912], [-3.345, 3.217, -13.586], [-4.846, 5.648, -13.092], [-8.844, 2.488, -13.324], [-2.588, 0.324, -12.844], [-6.163, 1.44, -11.759], [-0.408, 5.046, -11.669], [-8.707, -2.527, -11.489], [-8.714, 0.043, -9.484], [-10.886, 3.742, -9.38], [-6.532, 3.754, -9.393], [-4.349, 0.016, -9.446], [-2.215, 3.758, -9.368], [-10.94, -1.238, -8.399], [-6.47, -1.217, -8.412], [-8.712, 2.538, -8.38], [-2.243, 6.249, -8.402], [-4.33, 2.464, -8.392], [-10.865, -1.255, -5.757], [-6.519, -1.255, -5.757], [-8.692, 2.509, -5.757], [-2.173, 6.273, -5.757], [-4.346, 2.509, -5.757], [-8.692, 0.0, -4.877], [-4.346, 0.0, -4.877], [-6.519, 3.764, -4.877], [0.0, 0.0, -4.877], [-2.173, 3.764, -4.877], [-8.692, 0.0, -2.212], [-4.346, 0.0, -2.212], [-6.519, 3.764, -2.212], [0.0, 0.0, -2.212], [-2.173, 3.764, -2.212], [-10.865, -1.255, -1.332], [-6.519, -1.255, -1.332], [-8.692, 2.509, -1.332], [-2.173, 6.273, -1.332], [-4.346, 2.509, -1.332], [-10.865, -1.255, 1.332], [-6.519, -1.255, 1.332], [-8.692, 2.509, 1.332], [-2.173, 6.273, 1.332], [-4.346, 2.509, 1.332], [-8.692, 0.0, 2.212], [-4.346, 0.0, 2.212], [-6.519, 3.764, 2.212], [0.0, 0.0, 2.212], [-2.173, 3.764, 2.212], [-8.692, 0.0, 4.877], [-4.346, 0.0, 4.877], [-6.519, 3.764, 4.877], [0.0, 0.0, 4.877], [-2.173, 3.764, 4.877], [-10.865, -1.255, 5.757], [-6.519, -1.255, 5.757], [-8.692, 2.509, 5.757], [-2.173, 6.273, 5.757], [-4.346, 2.509, 5.757], [-10.798, -1.175, 8.414], [-6.602, -1.056, 8.455], [-8.629, 2.663, 8.46], [-2.176, 6.06, 8.443], [-4.49, 2.603, 8.414], [-10.945, -3.716, 8.075], [-4.264, 0.064, 8.099], [-10.393, 1.21, 10.049], [-4.867, 4.986, 10.033], [-2.22, 2.668, 10.697], [-2.276, 6.072, 11.681], [-11.008, -2.043, 12.908], [-4.246, 1.857, 13.144], [-6.509, 1.425, 10.844], [-8.684, 5.184, 10.778], [-2.112, 8.037, 14.867], [-5.157, 4.932, 13.439], [-10.232, 1.079, 13.481], [-7.822, 3.162, 13.199], [-7.494, 6.999, 13.29], [0.196, 6.175, 16.346], [-6.374, 1.397, 15.576], [-2.432, 4.439, 16.835], [-8.913, 5.022, 15.431], [-11.487, -2.077, 17.69], [-9.815, 1.676, 19.402], [-6.222, 4.977, 19.453], [-3.413, 8.412, 19.665]]}}, {"contact_face": "(110)", "contact_strains_percent": [5.1, 2.9], "area_angstrom2": 98.1, "formula": "Ba24Cd46Se52", "electron_barrier_eV": -0.02, "hole_barrier_eV": 1.43, "interface_energy_J_per_m2": -3.84, "rough_electron_barrier_at_the_opposite_face_eV": -0.57, "depth_of_the_deepest_atom_whose_bonding_differs_from_the_bulks_angstrom": 4.4, "k_mesh": [4, 2, 1], "largest_force_eV_per_angstrom": 0.135, "relaxation_settled": false, "thickest_mixed_layer_angstrom": 7.7, "contact_atoms": 24, "contact_atoms_over_3.6_angstrom_from_the_semiconductors": 0, "structure_from_the_learned_potential": {"lattice_angstrom": [[-8.692, 0.0, 0.0], [2.173, -11.292, 0.0], [-1.987, 2.271, 41.23]], "species": ["Se", "Se", "Se", "Se", "Se", "Se", "Ba", "Ba", "Ba", "Ba", "Se", "Se", "Cd", "Cd", "Cd", "Cd", "Cd", "Cd", "Ba", "Se", "Se", "Se", "Se", "Se", "Se", "Cd", "Cd", "Cd", "Cd", "Cd", "Cd", "Se", "Se", "Se", "Se", "Se", "Se", "Cd", "Cd", "Cd", "Cd", "Cd", "Cd", "Se", "Se", "Se", "Se", "Se", "Se", "Cd", "Cd", "Cd", "Cd", "Cd", "Cd", "Se", "Se", "Se", "Se", "Se", "Se", "Cd", "Cd", "Cd", "Cd", "Cd", "Cd", "Se", "Se", "Se", "Se", "Se", "Se", "Cd", "Cd", "Cd", "Cd", "Cd", "Cd", "Se", "Se", "Se", "Se", "Se", "Se", "Cd", "Cd", "Cd", "Cd", "Cd", "Cd", "Cd", "Cd", "Cd", "Se", "Se", "Se", "Ba", "Ba", "Ba", "Ba", "Cd", "Se", "Se", "Se", "Se", "Se", "Ba", "Ba", "Ba", "Ba", "Ba", "Ba", "Ba", "Ba", "Ba", "Ba", "Ba", "Ba", "Ba", "Ba", "Ba"], "cartesian_positions_angstrom": [[-6.177, -7.943, -20.568], [-4.618, -7.615, -16.674], [-3.333, -3.724, -17.9], [-0.806, -8.779, -17.609], [-6.907, -0.815, -16.261], [-7.771, -4.572, -15.856], [-6.867, -7.279, -14.332], [-3.009, -9.82, -14.691], [-4.868, -3.136, -14.934], [-0.02, -2.047, -13.6], [-1.122, -7.72, -13.287], [-2.894, -0.731, -14.136], [-0.179, -5.311, -12.128], [-5.457, -1.3, -11.961], [-5.225, -10.154, -11.962], [-4.393, -7.013, -12.016], [-6.048, -4.354, -11.874], [-2.921, -4.207, -12.175], [-0.164, -10.076, -11.398], [-4.401, -0.061, -9.417], [0.023, -7.509, -9.459], [-6.557, -11.266, -9.447], [-4.303, -7.514, -9.3], [-6.505, -3.805, -9.234], [-2.162, -3.765, -9.45], [-6.517, -8.711, -8.379], [-0.031, -5.028, -8.394], [-2.13, -8.728, -8.371], [-4.28, -4.997, -8.372], [-6.597, -1.284, -8.371], [-2.222, -1.335, -8.373], [-6.519, -8.782, -5.757], [0.0, -5.018, -5.757], [-2.173, -8.782, -5.757], [-4.346, -5.018, -5.757], [-6.519, -1.255, -5.757], [-2.173, -1.255, -5.757], [-4.346, -7.528, -4.877], [-6.519, -3.764, -4.877], [0.0, -7.528, -4.877], [-2.173, -3.764, -4.877], [-4.346, 0.0, -4.877], [0.0, 0.0, -4.877], [-4.346, -7.528, -2.212], [-6.519, -3.764, -2.212], [0.0, -7.528, -2.212], [-2.173, -3.764, -2.212], [-4.346, 0.0, -2.212], [0.0, 0.0, -2.212], [-6.519, -8.782, -1.332], [0.0, -5.018, -1.332], [-2.173, -8.782, -1.332], [-4.346, -5.018, -1.332], [-6.519, -1.255, -1.332], [-2.173, -1.255, -1.332], [-6.519, -8.782, 1.332], [0.0, -5.018, 1.332], [-2.173, -8.782, 1.332], [-4.346, -5.018, 1.332], [-6.519, -1.255, 1.332], [-2.173, -1.255, 1.332], [-4.346, -7.528, 2.212], [-6.519, -3.764, 2.212], [0.0, -7.528, 2.212], [-2.173, -3.764, 2.212], [-4.346, 0.0, 2.212], [0.0, 0.0, 2.212], [-4.346, -7.528, 4.877], [-6.519, -3.764, 4.877], [0.0, -7.528, 4.877], [-2.173, -3.764, 4.877], [-4.346, 0.0, 4.877], [0.0, 0.0, 4.877], [-6.519, -8.782, 5.757], [0.0, -5.018, 5.757], [-2.173, -8.782, 5.757], [-4.346, -5.018, 5.757], [-6.519, -1.255, 5.757], [-2.173, -1.255, 5.757], [-6.733, -8.706, 8.494], [0.035, -5.094, 8.432], [-2.534, -8.861, 8.528], [-4.275, -5.018, 8.444], [-6.418, -1.095, 8.449], [-1.851, -1.284, 8.351], [-2.107, -3.754, 9.263], [-6.4, -11.13, 9.467], [-6.422, -3.672, 9.059], [-0.356, -7.65, 9.261], [-1.802, -11.316, 9.256], [-5.005, -7.173, 10.082], [-7.576, -5.152, 11.26], [-2.55, -0.555, 11.797], [-5.414, -1.964, 11.268], [-1.757, -3.219, 11.834], [-1.033, -7.083, 11.987], [-8.362, 0.181, 12.32], [-3.114, -9.488, 11.89], [1.803, -8.082, 12.968], [-7.915, -2.813, 13.606], [-4.135, -5.065, 12.714], [-4.473, -1.182, 13.861], [-6.826, -5.319, 15.164], [-1.968, -3.466, 15.683], [-4.086, -7.976, 14.672], [-7.51, -1.224, 17.406], [0.005, -8.969, 17.001], [-3.121, -10.347, 16.46], [-4.931, -3.242, 16.659], [-5.846, -7.263, 17.332], [-1.342, -0.29, 15.272], [-1.212, -6.499, 15.185], [-9.223, 0.685, 19.446], [-9.518, -3.481, 18.623], [-1.561, -7.881, 19.676], [-5.34, -1.118, 20.21], [-5.034, -5.617, 21.402], [-2.198, -0.362, 23.116], [-3.911, -3.806, 25.317], [-3.997, -9.496, 23.165], [-8.105, -3.19, 22.788], [-8.439, -7.556, 23.345]]}, "structure_relaxed_in_r2scan": {"lattice_angstrom": [[-8.692, 0.0, 0.0], [2.173, -11.292, 0.0], [-1.493, 1.54, 41.225]], "species": ["Se", "Se", "Se", "Se", "Se", "Se", "Ba", "Ba", "Ba", "Ba", "Se", "Se", "Cd", "Cd", "Cd", "Cd", "Cd", "Cd", "Ba", "Se", "Se", "Se", "Se", "Se", "Se", "Cd", "Cd", "Cd", "Cd", "Cd", "Cd", "Se", "Se", "Se", "Se", "Se", "Se", "Cd", "Cd", "Cd", "Cd", "Cd", "Cd", "Se", "Se", "Se", "Se", "Se", "Se", "Cd", "Cd", "Cd", "Cd", "Cd", "Cd", "Se", "Se", "Se", "Se", "Se", "Se", "Cd", "Cd", "Cd", "Cd", "Cd", "Cd", "Se", "Se", "Se", "Se", "Se", "Se", "Cd", "Cd", "Cd", "Cd", "Cd", "Cd", "Se", "Se", "Se", "Se", "Se", "Se", "Cd", "Cd", "Cd", "Cd", "Cd", "Cd", "Cd", "Cd", "Cd", "Se", "Se", "Se", "Ba", "Ba", "Ba", "Ba", "Cd", "Se", "Se", "Se", "Se", "Se", "Ba", "Ba", "Ba", "Ba", "Ba", "Ba", "Ba", "Ba", "Ba", "Ba", "Ba", "Ba", "Ba", "Ba", "Ba"], "cartesian_positions_angstrom": [[-5.797, -6.637, -21.309], [-4.71, -7.618, -16.269], [-3.583, -4.28, -17.99], [-0.507, -8.232, -18.197], [-6.926, -0.776, -16.495], [-7.919, -4.465, -15.654], [-6.348, -6.782, -13.436], [-2.865, -10.017, -14.801], [-4.983, -3.003, -15.19], [-0.219, -1.996, -13.695], [-0.159, -8.463, -14.124], [-2.577, -0.929, -15.868], [-0.607, -5.076, -11.905], [-4.968, -1.172, -12.118], [-4.989, -10.234, -12.192], [-3.183, -7.443, -12.048], [-6.42, -3.713, -11.793], [-3.313, -3.898, -12.264], [-0.138, -10.021, -11.372], [-4.378, -0.044, -9.332], [-0.051, -7.517, -9.454], [-6.56, -11.294, -9.464], [-4.401, -7.526, -9.416], [-6.529, -3.784, -9.106], [-2.207, -3.796, -9.474], [-6.554, -8.776, -8.412], [-0.081, -5.02, -8.399], [-2.26, -8.752, -8.404], [-4.295, -5.07, -8.402], [-6.596, -1.234, -8.398], [-2.188, -1.336, -8.404], [-6.519, -8.782, -5.757], [0.0, -5.018, -5.757], [-2.173, -8.782, -5.757], [-4.346, -5.018, -5.757], [-6.519, -1.255, -5.757], [-2.173, -1.255, -5.757], [-4.346, -7.528, -4.877], [-6.519, -3.764, -4.877], [0.0, -7.528, -4.877], [-2.173, -3.764, -4.877], [-4.346, 0.0, -4.877], [0.0, 0.0, -4.877], [-4.346, -7.528, -2.212], [-6.519, -3.764, -2.212], [0.0, -7.528, -2.212], [-2.173, -3.764, -2.212], [-4.346, 0.0, -2.212], [0.0, 0.0, -2.212], [-6.519, -8.782, -1.332], [0.0, -5.018, -1.332], [-2.173, -8.782, -1.332], [-4.346, -5.018, -1.332], [-6.519, -1.255, -1.332], [-2.173, -1.255, -1.332], [-6.519, -8.782, 1.332], [0.0, -5.018, 1.332], [-2.173, -8.782, 1.332], [-4.346, -5.018, 1.332], [-6.519, -1.255, 1.332], [-2.173, -1.255, 1.332], [-4.346, -7.528, 2.212], [-6.519, -3.764, 2.212], [0.0, -7.528, 2.212], [-2.173, -3.764, 2.212], [-4.346, 0.0, 2.212], [0.0, 0.0, 2.212], [-4.346, -7.528, 4.877], [-6.519, -3.764, 4.877], [0.0, -7.528, 4.877], [-2.173, -3.764, 4.877], [-4.346, 0.0, 4.877], [0.0, 0.0, 4.877], [-6.519, -8.782, 5.757], [0.0, -5.018, 5.757], [-2.173, -8.782, 5.757], [-4.346, -5.018, 5.757], [-6.519, -1.255, 5.757], [-2.173, -1.255, 5.757], [-6.87, -8.666, 8.499], [0.004, -4.886, 8.418], [-2.513, -8.782, 8.427], [-4.433, -4.998, 8.421], [-6.294, -0.971, 8.398], [-1.93, -1.172, 8.307], [-2.251, -3.688, 9.075], [-6.346, -11.157, 9.294], [-5.78, -3.023, 9.978], [-0.527, -7.35, 9.196], [-1.792, -11.201, 9.456], [-4.602, -7.589, 9.807], [-6.758, -5.669, 10.269], [-2.478, -0.197, 11.886], [-5.162, -1.886, 12.496], [-2.539, -2.957, 11.603], [-1.202, -6.914, 12.132], [-8.3, -0.046, 12.058], [-3.162, -9.56, 12.22], [1.667, -8.198, 12.496], [-8.428, -3.677, 12.557], [-4.141, -5.398, 12.508], [-3.652, -0.33, 14.537], [-6.753, -5.469, 14.764], [-1.832, -3.514, 15.306], [-4.152, -8.49, 15.079], [-7.243, -1.202, 17.617], [0.375, -8.838, 17.357], [-2.681, -10.153, 17.367], [-4.952, -3.066, 15.996], [-5.733, -6.919, 17.427], [-0.336, -0.079, 15.181], [-1.154, -6.683, 15.296], [-9.127, 0.577, 19.564], [-9.619, -3.394, 18.329], [-0.838, -7.514, 20.179], [-5.534, -2.219, 20.165], [-4.733, -5.81, 21.893], [-2.196, -1.014, 23.309], [-3.418, -4.558, 25.981], [-3.684, -10.042, 22.752], [-8.207, -4.33, 23.06], [-8.567, -8.285, 24.823]]}}], "notes_on_the_results": {"notes": ["in cells 1 and 2 the two interfaces together are rich in the semiconductor's anions, as the search could choose among a face's endings and add atoms; a real contact with fewer to draw on could have another barrier", "in cells 1 and 2 none of the contact's atoms is clear of the semiconductor's, so the Fermi level is the reacted layer's, which needn't be a metal", "the relaxation of cell 2 stopped before it had settled, so those values aren't a fully relaxed interface's", "at electron barriers under 0.16 eV the Fermi level is inside r²SCAN's own conduction band, whose electrons may hold the barrier up", "in all of its cells the two crystals have mixed, so the interface isn't abrupt: the barrier there is that of the mixed layer found, and not of the contact's own crystal and face, and the interface energy includes the heat of that reaction, as far as this thin cell and short search let it go", "the search could add or remove atoms at the chemical potentials given, as if from a reservoir, and the interface energy includes what that gained; had the two crystals been their only source, with pure elements left over, the same cells would give −3.47 J/m², or less if those elements reacted in turn", "in cell 2 the thin contact has sheared, changed its structure or lost its order, as most atoms in its middle have left its crystal's sites, and the interface energy includes what that gained", "the calculated gap is 0.2 to 0.4 eV narrower than the measured one"]}, "run_times": ["structure search with the learned potential PET-MAD, 3 runs (77 to 122 atoms): 507 to 612 s each on 16 vCPUs (AMD EPYC).", "r²SCAN relaxation in our DFT code, 2 runs (96 to 122 atoms): 192 to 1,170 s each on 16 vCPUs (AMD EPYC).", "r²SCAN single point in our DFT code (96 atoms): 1,194 s on 16 vCPUs (AMD EPYC).", "r²SCAN single point in our DFT code (122 atoms): 213 s on 16 vCPUs (AMD EPYC)."]}